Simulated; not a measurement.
{"film": "amorphous In–Ga oxide (In:Ga = 2:1)", "defect": "one added F", "series": "Added F atoms in amorphous In–Ga oxide (In:Ga = 2:1), from site to site", "method": "Plane-wave PAW DFT in our DFT code, at the one k-point (¼, ¼, ¼) and at the film's own fixed lattice. r²SCAN found the structures, with the middle of a smooth cutoff at 330 eV in the searches and then at 540 eV. HSE06, DD-PBE0 and HISS are single points at those structures, at 510 eV. DD-PBE0 has 1/ε∞ = 0.259 of exact exchange, by the film's calculated ε∞, and HISS is a double range-separated hybrid. An even number of electrons was relaxed without spin, and then tested for a lower magnetic state in r²SCAN, but not in the hybrids. \"HSE06, relaxed\" is no single point, but has each structure converged again in HSE06. At each charge DFT relaxed starting structures about the site. Where a first round of those gave a form of the wanted sort, with an even number of electrons, a learned potential proposed more. The lowest form of that sort was taken, which needn't be the lowest in the cell. Where hops were searched, it then settled, step by step, into any lower minimum that it reaches with its charge kept, either over less than 0.2 eV or, if that minimum is no hop away, by a way no higher than its lowest hop. The film wasn't annealed about it. Only the ion F⁻ was searched, between the film's atoms or in the place of an O that it pushes out. The first starts lay within about 3.5 Å of the chosen O, and were followed wherever they relaxed to. A formation energy has the Fermi level at the same method's conduction edge, counts F from ½F₂ at rest, and has Kumagai and Oba's correction for a charge's images. The edges are from a 2×2×2 mesh through Γ. Electrons that spread over more than a quarter of the atoms are the band's, and give no value. Atoms' charges and spins, lengths and harmonic wavenumbers are r²SCAN's, the last with all but the defect's own atoms held. A free energy adds the ideal gases, those atoms' modes and an O₂'s spin states, less the chosen O's three modes for each O of the film that those atoms include or replace, and no other change in the film's vibrations or edges. To see whether the glass itself had relaxed, each of r²SCAN's forms was undone and relaxed, which can miss a gain. A form one hop away wasn't, and may include one. It's the end of a hop that was recorded, and others may end lower. In, Ga and Zn count as bonded to O, F or N within 2.65, 2.35 and 2.5 Å, and to Cl within 0.35 more. Two anions are bonded within 2.1 Å, or 2.3 with Cl. A metal's count of O leaves out an added O₂. Its bond to O is broken or made if it passes that length by 0.15 Å on both sides. Coordinates are in Å from the middle of the defect's anions, or from the O that has most of a lone hole, as are a form's distances to the chosen site and to other forms. The film's change leaves out any atom that is added or taken out, with its bonds.", "film's_making": "The film is modelled by 8 cubic, periodic and stoichiometric cells of 180 atoms, with no surface and no hydrogen of their own. A learned potential cooled each from a melt, at 10 K/ps from 1,900 to 700 K, at no pressure. r²SCAN relaxed the cells to zero pressure, though a cube keeps a shear stress of about 1 GPa, and aged them: it put a vacancy (neutral, and +2) or a proton at each O, or a hydride beside each metal atom, relaxed, undid that and relaxed again, and kept any form that was over 0.04 eV lower with no O–O or metal–metal bond. A wider search can still find lower ones. A sputtered or ALD film isn't made so, and its structure may differ.", "known_errors": "At 30 sites of ten such defects in three compositions, r²SCAN's search was repeated with up to twice the starts and other random shakes. Of their 55 forms, 51 kept their energy within 0.05 eV. The other four differed by 0.3 to 0.5 eV (20 to 35% of r²SCAN's mean gap), two each way, so a search can miss a lower form. In cells four times as large, relaxed again in r²SCAN at the lower cutoff and with no new search, 55 formation energies moved by 0.13 eV, and 39 levels by 0.12 (root mean squares; both about 9% of that gap). Those of charged added O, of two holes and of two trapped electrons moved by up to 0.5. At the same structures, 16 r²SCAN levels differed in VASP by 0.04 eV, and 47 formation energies by 0.08 (root mean squares; 3 and 6% of that gap).", "lab_check": "No energy or level of this defect in an amorphous film was compared with a measurement, so those and their trends with composition are unchecked. In crystals, the enthalpies of making ZnF₂ and GaF₃ from their metals' oxides and F₂, with O₂ given off, were compared with measured ones, at 298 K and with r²SCAN's harmonic modes. HSE06's were 2.5% off (0.05 eV for each F; a root mean square), within our bar of 0.2 eV, r²SCAN's and DD-PBE0's 3%, and HISS's 6%. HSE06's gap of amorphous InGaZnO₄ is 21% under measured ones, and DD-PBE0's and HISS's are 8 to 9% over.", "cell": {"atoms": "In48 Ga24 O108", "side_Å": 13.11, "film's_density_g/cm³": 6.44}, "site": "cell 8, site 99, an O that was chosen at random, apart from its cell's others", "cell's_gap_eV": {"r²SCAN": 1.36, "HSE06": 2.33, "DD-PBE0": 3.1, "HISS": 3.3, "HSE06, relaxed": 2.37}, "calculated_static_permittivity_in_the_correction": 14.8, "charges": [{"charge": "−1", "starting_structures": "54", "it_is": "a fluoride ion", "its_anions": [{"atom": "F", "its_metals_(and_how_many_O_each_has)": "Ga at 2.04 Å (5 O), In at 2.41 Å (6 O), In at 2.49 Å (5 O)", "Bader_charge_e": -0.82}], "from_the_chosen_site_Å": 5.85, "film's_change": {"furthest_move": "O by 2.09 Å", "move_over_0.5_Å": "3 O", "bonds_broken": "2 Ga–O", "bonds_made": "1 In–O and 1 Ga–O"}, "atoms_within_3.5_Å_xyz": "F 0.00 0.00 0.00; Ga 0.57 0.98 -1.70; In 0.23 1.96 1.39; In 2.30 -0.74 0.61; O -1.31 0.63 -2.12; O 0.01 2.54 -0.64; O 2.32 0.47 -1.14; O 1.60 0.59 2.10; O -1.00 -2.45 -0.54; Ga -2.39 1.22 -0.64; In -1.09 -1.50 -2.29; O -2.22 1.76 1.09; O 1.05 -2.09 1.94; In 0.02 -0.69 3.06; O 0.77 -0.78 -2.95; O -1.98 -1.01 2.30; O 2.01 -2.51 -0.62; In -2.61 -2.10 0.58; O -3.37 -0.38 -0.31", "its_own_atoms'_wavenumbers_cm⁻¹": [331, 283, 211], "formation_energy_eV": {"r²SCAN": -2.92, "HSE06": -2.85, "DD-PBE0": -3.22, "HISS": -3.6, "HSE06, relaxed": -2.89}, "of_which_the_images'_correction_in_r²SCAN_eV": 0.04, "to_add_for_a_free_energy_eV": {"against": "1 bar of F₂", "100 °C": 0.32}}], "note_on_the_runs": "A run of rough relaxations has up to four, with the time of all and the steps of the longest.", "run_times": ["rough r²SCAN relaxations of a search, in our DFT code, 16 runs (180 to 181 atoms): 120 to 987 s each on 4 vCPUs (AMD EPYC, Intel Xeon).", "relaxations with a learned potential, and not DFT (181 atoms): 9 s on one shared H100.", "r²SCAN relaxation and single point, in our DFT code, 2 runs (180 to 181 atoms): 176 to 326 s each on 8 vCPUs (AMD EPYC).", "single points in HSE06, DD-PBE0, HISS, with the search for lower states, in our DFT code (181 atoms): 67 s on one H100.", "HSE06 relaxation and single point, in our DFT code (181 atoms): 25 s on one H100.", "r²SCAN force constants by finite differences, in our DFT code, 2 runs (180 to 181 atoms): 180 to 303 s each on 8 vCPUs (AMD EPYC).", "the molecule F₂ in each method, with its modes, in our DFT code (2 atoms): 170 s on 8 vCPUs (AMD EPYC).", "rough r²SCAN relaxations of a search, in our DFT code (180 atoms): 48 s on 8 vCPUs (AMD EPYC).", "single points in HSE06, DD-PBE0, HISS, with the search for lower states, in our DFT code (180 atoms): 38 s on one H200.", "HSE06 relaxation and single point, in our DFT code (180 atoms): 20 s on one H200.", "single points in r²SCAN, HSE06, DD-PBE0, HISS, with the search for lower states, in our DFT code (180 atoms): 149 s on one H200.", "single points in HSE06, with the search for lower states, in our DFT code (180 atoms): 36 s on one H200."]}